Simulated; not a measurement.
{"formula": "MnSiN2", "space_group": "Pna2_1", "property": "surface energy and band edges", "of": {"face": "(0 1 0)", "termination": "N, with MnSi at 0.21 Å beneath it as cut"}, "method": {"name": "r²SCAN on a slab, with HSE06 for the band edges that are marked so", "program": "dft", "known_error": "Magnets with a gap are untested, and on ten faces of other crystals ionisation energies were on average 0.8 eV too low in r²SCAN and 0.4 eV off in HSE06, and up to 1.7 and 1.1 too low."}, "notes": ["The slab was started in the crystal's magnetic order, and no other was tried at the face.", "The band edges are the crystal's own, and leave out the face's states in the gap.", "The moments are sizes, for each element's outermost atoms, however deep those lie. Each is within a sphere whose radius is about 0.4 of its atom's shortest bond, so a change in that bond at the face changes the value by that alone.", "The slab's atoms weren't shaken in DFT, so any distortion that orders the orbitals at the face may have been missed. In our tests with a U on six faces whose ions have a choice of orbitals, shaking lowered two surface energies, by 12 and 23%.", "The slab is bare and stoichiometric. A learned potential (PET-OMat) chose its cut and starting positions, from which r²SCAN relaxed it, with its middle held. A reconstruction may have been missed.", "The remaining notes are on the crystal's structure and ground state.", "A real form can lie above another if it is made at high pressure or temperature. DFT can also misrank two forms, as r²SCAN puts rutile above anatase, and hcp Co above bcc.", "r²SCAN can choose the wrong magnetic order, or give one to a crystal that really has none."], "caution": "The crystal's structure or ground state is in some doubt; see the notes after the results.", "structure": {"cell": {"a": 5.234, "b": 6.446, "c": 5.074}, "sites": [["Mn", "4a", 0.077, 0.1252, 0], ["Si", "4a", 0.0692, 0.6249, 0.0028], ["N", "4a", 0.0511, 0.5926, 0.3441], ["N", "4a", 0.1112, 0.1579, 0.413]], "relaxed_in": "r²SCAN", "starting_structure": "a measured one from the Crystallography Open Database", "slab": {"atoms": 48, "thickness_A": 19.3, "surface_cell": {"a": 5.07, "b": 5.23, "gamma": 90.0}}}, "values": {"surface_energy_J_per_m2": 2.1, "ionisation_energy_eV": 4.82, "electron_affinity_eV": 2.34, "ionisation_energy_hse06_eV": 5.56, "electron_affinity_hse06_eV": 1.68, "gap_at_face_eV": 1.8, "filled_surface_states_above_valence_top_eV": 0.19, "empty_surface_states_below_conduction_bottom_eV": 0.49, "tensile_surface_stress_averaged_over_directions_N_per_m": -0.4, "outer_atoms_move_out_from_slab_middle_A": {"N": -0.02}, "moment_within_spheres_of_topmost_atoms_μB": {"Mn": 3.81}, "their_moment_within_spheres_in_the_crystal_μB": {"Mn": 3.87}}, "ground_state": {"method": "r²SCAN", "program": "dft", "energy_above_hull_meV_per_atom": 7, "magnetic_order": "antiferromagnetic"}, "notes_on_the_results": {"notes": ["The cut breaks 7.5 Mn–N (2.09 Å) and 7.5 Si–N (1.75 Å) bonds per nm², besides 7.5 Mn–Mn (3.07 Å) contacts, for the two new faces together.", "The remaining notes are on the crystal's structure and ground state.", "The crystal lies 7 meV per atom above another structure of this formula, one from our own calculations in space group I-42d.", "Without a U, the gap in r²SCAN of a compound with moments on an open d shell can be several times too narrow."]}, "run_times": {"this_property": ["The learned potential PET-OMat, first guess at the structure, which DFT may not use (16 atoms): 7 s on 4 vCPUs (AMD EPYC).", "The learned potential PET-OMat, screening and relaxations of candidate slabs, 4 runs: from 92 s (at most 96 atoms, 1 face) to 7.6 min (at most 96 atoms, 13 faces) on 16 vCPUs, summing to 12 min.", "r²SCAN relaxation in a fixed cell, 6 runs (spin-polarised, cell with vacuum): from 26 s (32 atoms, 12 k-points, 6 steps) to 2.3 min (80 atoms, 15 k-points, 6 steps) on 16 vCPUs (AMD EPYC), summing to 5.9 min.", "r²SCAN single point, 12 runs (spin-polarised): from 18 s (32 atoms, 16 k-points, cell with vacuum) to 7.3 min (80 atoms, 77 k-points, cell with vacuum) on 16 vCPUs (AMD EPYC), summing to 17 min.", "r²SCAN single point, 4 runs (spin-polarised): from 22 s (16 atoms, 80 k-points) to 33 s (32 atoms, 6 k-points, cell with vacuum) on 4 vCPUs (AMD EPYC), summing to 1.7 min.", "r²SCAN single point with band energies, 3 runs (spin-polarised, cell with vacuum): from 82 s (48 atoms, 16 k-points, bands at 29 k-points) to 4.2 min (80 atoms, 24 k-points, bands at 29 k-points) on 16 vCPUs (AMD EPYC), summing to 7.3 min.", "r²SCAN single point with band energies (16 atoms, 54 k-points, bands at 1 k-point, spin-polarised): 18 s on 4 vCPUs (AMD EPYC).", "HSE06 single point with band energies (16 atoms, 54 k-points, bands at 7 k-points, spin-polarised): 58 s on 16 vCPUs (AMD EPYC).", "HSE06 single point, 3 runs (spin-polarised, cell with vacuum): from 66 s (32 atoms, 6 k-points) to 3.6 min (48 atoms, 8 k-points) on 16 vCPUs (AMD EPYC), summing to 5.8 min.", "Together these used 13 vCPU-hours.", "These runs were for 4 cuts of its faces together."]}}